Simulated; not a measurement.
{"material": "amorphous Al₆₈Ti₁₉Ba₁₃ oxide", "nominal_atomic_percent": {"Al": 26.88, "Ba": 5.14, "O": 60.47, "Ti": 7.51}, "how_its_cells_were_made": "The learned potential PET-MAD-S 1.6 cooled 6 melts of about 98 atoms (starting temperature 3000 to 3700 K) at 65 to 80 K/ps, with its pressure corrected to DFT's, to 45% of their starting temperature, and then to 300 K in a few ps. VASP, in r²SCAN+rVV10 without spin, then relaxed each glass's atoms and volume at 0 K. Springs kept the hot anions from pairing. So fast a quench leaves more disorder than a real glass has, and the composition may really crystallise or unmix.", "cell": "Number 3 of 6. One cell's values scatter about the glass's.", "atoms_in_the_cell": {"Al": 26, "Ba": 5, "O": 58, "Ti": 7}, "structure": {"method": "A learned potential's quench, last relaxed in r²SCAN+rVV10 by our DFT code.", "cubic_cell_side_angstrom": 10.491, "positions_angstrom": {"Al": [[4.58, 4.87, 2.61], [0.14, 6.4, 5.68], [8.06, 9.35, 9.85], [6.47, 3.28, 3.83], [6.04, 6.28, 5.2], [3.23, 0.89, 8.9], [6.37, 8.92, 7.11], [0.38, 7.87, 9.8], [0.88, 2.82, 8.88], [0.87, 1.76, 3.03], [8.26, 1.63, 8.43], [6.4, 3.71, 6.89], [0.87, 3.8, 5.77], [4.74, 6.34, 7.56], [9.3, 8.07, 1.79], [3.05, 5.78, 5.0], [1.7, 9.46, 1.87], [3.77, 1.63, 2.7], [10.43, 1.41, 6.12], [8.05, 8.2, 4.71], [9.83, 4.9, 3.07], [1.86, 7.06, 2.96], [3.95, 3.65, 8.5], [7.46, 0.83, 5.52], [7.38, 5.73, 2.61], [1.68, 5.66, 8.41]], "Ba": [[2.6, 8.81, 6.72], [6.18, 3.37, 0.27], [4.12, 7.18, 10.47], [5.32, 9.17, 3.17], [8.52, 5.83, 8.57]], "O": [[9.37, 7.57, 5.79], [0.39, 2.78, 7.17], [7.02, 0.65, 9.4], [0.48, 8.28, 2.46], [5.55, 4.82, 4.23], [9.19, 7.79, 10.42], [10.4, 3.36, 2.42], [0.41, 1.26, 1.2], [2.96, 8.26, 2.14], [5.9, 5.74, 1.69], [0.43, 5.49, 7.17], [6.01, 0.19, 6.54], [8.14, 1.88, 1.39], [10.22, 4.92, 4.8], [8.55, 4.4, 0.27], [4.36, 6.58, 5.8], [2.23, 0.39, 2.75], [4.24, 1.09, 4.39], [4.95, 5.05, 8.82], [8.71, 1.43, 6.67], [3.01, 6.62, 7.96], [5.23, 7.97, 8.0], [8.29, 9.72, 5.66], [9.01, 6.32, 2.24], [6.36, 8.15, 5.53], [6.62, 2.58, 5.47], [4.23, 2.2, 9.46], [7.12, 0.84, 3.75], [0.79, 3.65, 0.0], [7.91, 4.12, 3.16], [9.03, 9.96, 0.86], [3.36, 0.78, 7.13], [0.74, 2.27, 4.8], [1.23, 6.38, 9.95], [2.39, 2.79, 2.53], [0.24, 8.1, 8.05], [7.38, 3.18, 8.21], [0.4, 10.25, 6.46], [7.32, 6.67, 4.06], [1.0, 5.59, 2.41], [9.91, 0.67, 3.48], [3.4, 6.01, 3.31], [3.49, 4.7, 1.08], [4.71, 3.15, 6.96], [6.5, 5.47, 6.73], [6.41, 9.05, 0.32], [9.36, 10.29, 8.8], [2.26, 3.97, 8.53], [1.54, 1.18, 9.18], [4.83, 0.68, 1.49], [1.17, 9.31, 0.09], [2.49, 4.32, 5.6], [7.79, 8.62, 8.13], [5.07, 3.04, 2.68], [3.99, 9.96, 9.55], [9.66, 2.13, 9.47], [8.19, 8.88, 3.0], [1.64, 7.0, 4.86]], "Ti": [[5.5, 0.05, 10.39], [8.49, 0.41, 2.54], [9.48, 3.02, 0.77], [4.65, 1.46, 6.08], [1.8, 4.21, 1.45], [0.08, 0.38, 10.24], [9.53, 9.21, 7.13]]}}, "density": {"method": "The volume that VASP's r²SCAN+rVV10 gave after the learned potential's quench.", "known_error": "It was 4% from the measured density (root mean square) in 45 oxide glasses and dense films.", "g_per_cm3": 3.81}, "thermal_conductivity": {"method": "Calculated by the harmonic theory of Allen and Feldman, in r²SCAN+rVV10 without spin, by our plane-wave PAW DFT code. That relaxed the cell's atoms again at its volume, to 0.003 eV/Å, and found its force constants by perturbation theory, at 500 eV and Γ. They were interpolated to 4×4×4 wavevectors, with the long-ranged forces of the Born charges. A mode's diffusivity sums its couplings to the others by the heat flux, and we gave that sum's delta function a Gaussian's standard deviation of 1.4 meV, which is four spacings of the lower half of the modes. The modes have Bose–Einstein statistics, and the structure is frozen at every temperature. Anharmonicity, the long free paths of sound waves, any electrons' heat and a film's interfaces are left out.", "known_error": "It usually reads low, and it failed its check on films. For about 55 bulk oxide glasses at room temperature, it gave a median 0.8 of the measured value, and 0.65 to 1.1 for eight in ten. About a quarter of those were measured as diffusivities, which we multiplied by our own heat capacities. For 19 oxide and nitride films the median was 0.8 too, but that range was 0.5 to 1.6, and it predicted the changes between one laboratory's films no better than assuming none. In–Zn and In–Ga–Zn oxides read 0.45 to 0.75, and no oxide of Hf or Zr could be checked. Other temperatures are nearly unchecked, and the cold values can be much lower still, as Si₃N₄'s was at 100 K.", "cautions": ["Some of these results are doubtful; see the notes after them."], "at_300_k_w_per_m_k": 1.11, "along_x_y_and_z_at_300_k_w_per_m_k": [1.08, 1.18, 1.08], "by_temperature_w_per_m_k": {"100 K": 0.472, "150 K": 0.708, "200 K": 0.886, "250 K": 1.02, "300 K": 1.11, "400 K": 1.24, "500 K": 1.31, "600 K": 1.35}, "notes_on_the_results": {"cautions": ["In this cell, some interpolated modes away from Γ are imaginary, and are left out."]}}, "dielectric_response": {"method": "Perturbation theory in r²SCAN+rVV10 by our DFT code, on a shifted 2×2×2 mesh, with the ions' part from the harmonic modes at Γ. One soft mode can dominate that part in a cell.", "known_error": "These weren't themselves checked against measurements. In 356 oxide cells both constants were a median 2% above those of a method in VASP, whose static constant erred by about 25% against measured oxides. That one was 1.6 to 1.8 times too high for five of nine films with much La or Zr, and only 0.4 to 0.6 of the four highest measured constants, those of Nb₂O₅, SrTa₂O₆, LaLuO₃ and a bismuth borate.", "electronic_dielectric_constant": 3.29, "static_dielectric_constant": 12.3, "mean_born_charges_e": {"Al": 2.84, "Ba": 2.75, "O": -1.99, "Ti": 4.02}}, "run_times": ["r²SCAN+rVV10 relaxation, perturbation theory with a field and Allen–Feldman sums in our DFT code (96 atoms): 345 s on 16 vCPUs (AMD EPYC)."]}